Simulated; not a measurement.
{"step": "NH2* → NH* + H*", "face": "RuAl(110)", "about": "Part of a network of reactions for the thermal atomic layer deposition of RuAl on itself. The slab was cut from the crystal at rev-vdW-DF2's lattice (a = 2.993 Å), and is 6.3 Å thick, with its lowest 50% of atoms held and Al and Ru outermost. In rev-vdW-DF2 its surface energy is 42% above that of the lowest face that was tried, (100), at chemical potentials midway between those of the film's equilibria with its two neighbouring solids. In rev-vdW-DF2's tests of this slab with Cl, CO and an adatom, a finer k-mesh than the energies' moved an energy of adsorption by up to 0.007 eV (0.4%), a wider cell (where the site was the same) by 0.01 eV (0.6%), and more held layers by 0.05 eV (2.7%), where the percentages are of those energies' mean size. The clean slab has no moment in rev-vdW-DF2, but r²SCAN+rVV10 has a magnetic state that is 1 meV an atom lower, which isn't used.", "method": "Plane-wave PAW DFT in our DFT code. rev-vdW-DF2 made the structures and vibrations, from starts that learned potentials proposed, and r²SCAN+rVV10, optB88-vdW and RPBE are single points on those structures. optB88-vdW is close kin to rev-vdW-DF2, so their agreement shows little, and RPBE has no dispersion, so it binds large fragments too weakly. A star marks what is adsorbed. Each fragment is alone in its cell on a clean face, where a film that grows is crowded and rough. Energies are electronic, with no zero-point energy unless they say so. The slab is Al32Ru32, with its lowest 32 atoms held, in a cell of 1.01 nm² by 22.5 Å, with a dipole correction. Its k-mesh is 2×2 shifted for structures and 3×3 for energies, which are extrapolated from a Gaussian smearing of 0.2 eV. Each energy had a search for lower electronic states. rev-vdW-DF2's also tested for a magnet, and the other methods have spin only where it found one. Wavenumbers are with the slab held still, so by the reduced mass the stretch of a bond to one of its atoms is too low, by up to about half where that atom is much the lighter. Reactants and products are each at their lowest found, and apart, from runs that aren't among those timed here. Atoms count as bonded within 1.22 times the sum of their covalent radii plus 0.1 Å, and hollows of different stacking aren't told apart.", "search": "The learned potential PET-MAD began 18 scans and 40 guesses with the bonds half made, and refined the lowest, which it also tried at 24 other places. Another learned potential climbed from 32 copies of the lowest tops. DFT tried 3 of the lowest paths, and a lower one may exist. Moves between sites and conformers are taken to be faster than the step. One calculator jumped between all these structures, which is the likely cause of any warning on its trajectory's energy.", "known_errors": ["Against 15 barriers of small molecules on Ru, Rh, Ir and NiAl, derived from measurements (three are those of functionals that match molecular beams, one of them RPBE), the mean absolute error was 0.41 eV (46% of the mean size) in rev-vdW-DF2, 0.50 (55%) in r²SCAN+rVV10, 0.35 (39%) in optB88-vdW and 0.16 (18%) in RPBE. On average rev-vdW-DF2 put the 7 from the gas 0.56 eV (77%) too low, the 5 splittings on the surface 0.29 eV (31%) too low and the 3 recombinations 0.28 eV (22%) too high. In rev-vdW-DF2, 29 differences between them of over 0.2 eV (0.87 on average) were 58% off, and 86% had the right sign. So rev-vdW-DF2 missed our pass mark (0.2 eV and 25%, with differences under 50% off and 85% right in sign). RPBE met it. Trends between faces are barely tested. No measured case had a halogen, a precursor or a large ligand, or was on Mo or a silicide.", "A random 162 steps were searched again on PET-MAD alone, about three times as hard and from another seed. In rev-vdW-DF2 its top was over 0.1 eV lower (about 14% of a typical barrier) in 24, and that much higher in 11. Only 10 of the lower ones were converged saddles that lead to the products, and those were at most 0.5 eV lower.", "As a test of the program alone, VASP made r²SCAN+rVV10 single points on the same structures for 1099 steps of smaller fragments without spin. Its barriers differed from our DFT code's by a mean 0.004 eV (0.6% of their mean size), and by at most 0.03."], "outcome": "The top is a saddle that was converged on DFT's forces, with a negative curvature along its mode. DFT relaxations from its two sides gave the structures before and after it. Those could stop at 0.05 eV/Å, so either may be a shelf and no true minimum.", "top_above_the_reactants_eV": {"rev-vdW-DF2": 0.71, "r²SCAN+rVV10": 0.74, "optB88-vdW": 0.73, "RPBE": 0.9, "range": "0.19 eV, 25% of their mean size (0.03 eV without RPBE)"}, "reaction_energy_eV": {"rev-vdW-DF2": -0.58, "r²SCAN+rVV10": -0.7, "optB88-vdW": -0.57, "RPBE": -0.39, "range": "0.31 eV, 55% of their mean size (0.13 eV without RPBE)", "signs": "agree"}, "rates": {"about": "By transition-state theory, at kT/h over the highest in free energy of the top and the two sides, with no tunnelling, diffusion or count of equivalent paths. Where two fragments meet, a constant is per site, and is to be multiplied by both coverages. The adsorbate's atoms vibrate harmonically on a rigid slab, with imaginary modes and those under 50 cm⁻¹ raised to that, which understates the entropy of what is loosely bound.", "°C": [200, 300, 400], "forward": {"rev-vdW-DF2_zero_point_change_to_the_top_eV": -0.18, "rev-vdW-DF2_prefactor_over_the_top_at_300_°C_per_s": "8.6e+12", "log10_rate_constant_per_s": {"rev-vdW-DF2": [7.2, 8.3, 9.0], "r²SCAN+rVV10": [6.9, 8.0, 8.8], "optB88-vdW": [7.0, 8.1, 8.9], "RPBE": [5.2, 6.6, 7.6], "range": [2.0, 1.7, 1.4], "range_without_RPBE": [0.3, 0.3, 0.2]}}, "backward": {"rev-vdW-DF2_zero_point_change_to_the_top_eV": -0.02, "rev-vdW-DF2_prefactor_over_the_top_at_300_°C_per_s": "1.5e+13", "log10_rate_constant_per_s": {"rev-vdW-DF2": [-0.3, 2.1, 3.8], "r²SCAN+rVV10": [-2.0, 0.7, 2.6], "optB88-vdW": [-0.4, 2.0, 3.7], "RPBE": [-0.3, 2.1, 3.8], "range": [1.7, 1.4, 1.2], "range_without_RPBE": [1.7, 1.4, 1.2]}}}, "in_rev-vdW-DF2": {"apart": {"NH2*": "N to 2 Ru", "H*": "H to 2 Ru", "NH*": "N to 1 Al and 2 Ru"}, "along_the_path": {"before": {"eV_against_the_top_on_the_structures_mesh": -0.56, "parting_N1–H3_Å": 1.02, "bonded": "N to 1 Al and 1 Ru"}, "top": {"eV_against_the_top_on_the_structures_mesh": 0.0, "parting_N1–H3_Å": 1.37, "bonded": "N to 1 Al and 2 Ru; H to 1 Ru"}, "after": {"eV_against_the_top_on_the_structures_mesh": -1.27, "parting_N1–H3_Å": 2.99, "bonded": "N to 1 Al and 2 Ru; H to 2 Ru"}}, "at_the_top": {"bonds_to_the_slab_Å": {"N1–Al(s)": [1.89], "N1–Ru(s)": [2.12, 2.16], "H3–Ru(s)": [1.71]}, "own_bonds_Å": {"N1–H2": 1.02}, "bader_charge_e": -0.83, "bader_charges_e": {"N1": -1.3, "H2": 0.39, "H3": 0.09}, "work_function_eV": {"clean": 4.91, "with_it": 4.63}, "d_band_centre_of_the_bonded_atoms_when_clean_eV": -0.83, "largest_move_of_a_slab_atom_Å": 0.25, "wavenumbers_cm-1": "1091i 240 370 418 520 634 1054 1769 3384", "structure_Å": "N1 0.00 0.00 1.27; H2 -0.19 -0.19 2.26; H3 0.49 1.24 1.57; Al(s) 1.17 -0.84 0.04; Ru(s) -1.60 -0.63 0.03; Ru(s) 0.01 1.75 0.01"}}, "run_times": ["a search for a fragment's poses with the learned potential PET-MAD (67 atoms): 86 s on 16 vCPUs (Intel Xeon).", "a search for a step's saddles with the learned potential PET-MAD (67 atoms): 720 s on 16 vCPUs (AMD EPYC).", "rev-vdW-DF2 search for a saddle and its ends in our DFT code, with the learned potential PET-MAD choosing the steps (67 atoms): 446 s on 16 vCPUs (AMD EPYC).", "rev-vdW-DF2 relaxation of a slab in our DFT code (64 atoms): 22 s on 16 vCPUs (AMD EPYC).", "rev-vdW-DF2 single point on a slab in our DFT code, with a search for lower electronic states, 3 runs (64 to 67 atoms): 40 to 566 s each on 16 vCPUs (AMD EPYC, Intel Xeon).", "r²SCAN+rVV10 single point on a slab in our DFT code, with a search for lower electronic states, 2 runs (64 to 67 atoms): 60 to 133 s each on 16 vCPUs (AMD EPYC, Intel Xeon).", "optB88-vdW single point on a slab in our DFT code, with a search for lower electronic states, 2 runs (64 to 67 atoms): 28 to 61 s each on 16 vCPUs (AMD EPYC, Intel Xeon).", "RPBE single point on a slab in our DFT code, with a search for lower electronic states, 2 runs (64 to 67 atoms): 22 s each on 16 vCPUs (AMD EPYC, Intel Xeon).", "searches for saddles and their ends with a learned potential, and not DFT (67 atoms): 14 s on one shared H100.", "rev-vdW-DF2 force constants of an adsorbate by finite differences in our DFT code (67 atoms): 926 s on 16 vCPUs (Intel Xeon)."]}